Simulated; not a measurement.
{"formula": "VF4", "space_group": "Pnnm", "property": "effective masses", "method": {"name": "r²SCAN+U+rVV10 without spin–orbit coupling or phonons, as the bare bands' conductivity masses, averaged over each edge's carriers at 300 K", "program": "The DFT code and BoltzTraP2 26.3.1"}, "notes": ["A carrier's mass is the harmonic mean over directions.", "The distance to the next band is the least at one k-point, among the states within 0.1 eV of the edge.", "The moments are held in their order, which a real crystal may have lost at 300 K. Another order, even of nearly the same energy, can halve or double a heavy mass.", "Values are capped at 50 mₑ. A heavier mass is only rough, and the interpolation's noise can make it far too light.", "These masses can depend strongly on the U, and with the same U two codes differed by a quarter in one of our tests. Real carriers in such a crystal may hop as small polarons, which are left out.", "The remaining notes are on the crystal's structure and ground state.", "In our tests on five chlorides and bromides, the gap in r²SCAN with a U was up to 1.5 eV too narrow. We have tested no fluoride, whose gap may be several eV too narrow.", "r²SCAN+U+rVV10 can choose the wrong magnetic order, or give one to a crystal that really has none.", "A U can give moments to a compound with one d electron that really has none, as it does the metal SrVO₃, and VO₂, whose ions really pair.", "With a U, an order of the d orbitals can distort a crystal far more than it really does."], "caution": "Some of these results are doubtful; see the notes after them.", "values": {"electron_mass_mₑ": 9.1, "electron_masses_by_direction_mₑ": {"along c": 3.1, "along a": "over 50", "along b": "over 50"}, "electron_density_of_states_mass_mₑ": 16, "effective_density_of_conduction_states_at_300_K_per_cm3": 1.6e+21, "distance_to_the_next_conduction_band_of_its_spin_eV": 0.0, "hole_mass_mₑ": 23, "hole_masses_by_direction_mₑ": {"along c": 8.1, "along b": "over 50", "along a": "over 50"}, "hole_density_of_states_mass_mₑ": 21, "effective_density_of_valence_states_at_300_K_per_cm3": 2.4e+21, "distance_to_the_next_valence_band_of_its_spin_eV": 0.0}, "structure": {"cell": {"a": 7.702, "b": 8.989, "c": 3.832}, "sites": [["V", "4g", 0.2025, 0.0291, 0], ["F", "4g", 0.0267, 0.8731, 0], ["F", "4g", 0.2903, 0.2037, 0], ["F", "4g", 0.3056, 0.5285, 0], ["F", "4g", 0.36, 0.8936, 0]], "relaxed_in": "r²SCAN+U+rVV10 (U = 1 eV on V)", "starting_structure": "a calculated one from the Materials Project"}, "ground_state": {"method": "r²SCAN+U+rVV10", "program": "dft", "energy_above_hull_meV_per_atom": 26, "magnetic_order": "antiferromagnetic"}, "notes_on_the_results": {"notes": ["Electrons: 3.12 mₑ along c, 210 along a and 250 along b, with a harmonic mean of 9.12. Their density-of-states mass, with all bands and valleys, is 16.3 mₑ. At the edge's own wavevector, the next band of its spin lies 0.03 eV higher. Among the states within 0.1 eV of the edge, that vertical distance falls to zero.", "Holes: 8.12 mₑ along c, 320 along b and 390 along a, with a harmonic mean of 23.3. Their density-of-states mass, with all bands and valleys, is 20.7 mₑ. At the edge's own wavevector, the next band of its spin lies 0.02 eV lower. Among the states within 0.1 eV of the edge, that vertical distance falls to zero.", "The gap of these bands, 1.57 eV, is well under HSE06's, 3.40, but HSE06 can overstate the gaps of such compounds, so either may be the nearer.", "The magnetic cell is twice as large as the crystal's primitive cell. That folds the bands, so the next band can be the same one, brought from another wavevector.", "The remaining notes are on the crystal's structure and ground state.", "The crystal's relaxation began in space group Pnma with 40 atoms in the primitive cell, and ended within 0.03 Å of the higher symmetry of space group Pnnm.", "The crystal lies 26 meV per atom above another structure of this formula, a measured one (COD 1539645) in space group P2_1/c."], "on_the_method": {"known_error": "We have no test on magnets or on bands as narrow as its electrons' and holes', whose masses depend strongly on the functional and the U, and whose real carriers often hop as small polarons."}}, "run_times": {"this_property": ["r²SCAN+U+rVV10 single point with band energies, 6 runs (40 atoms, 80 k-points, spin-polarised): from 2.2 min (bands at 136 k-points) to 12 min (bands at 320 k-points) on 16 vCPUs, summing to 34 min.", "BoltzTraP2, band interpolation and Boltzmann transport (40 atoms, 16 bands, 447 irreducible k-points): 6 s on 4 vCPUs (AMD EPYC).", "Together these used 9.1 vCPU-hours."]}}